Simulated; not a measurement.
{"formula": "LaPt2Au4", "space_group": "I4/mmm", "property": "Bader charges", "method": {"name": "r²SCAN, with Bader's analysis of the density", "program": "our DFT code", "known_error": "In our tests on over 100 crystals, our DFT code's and VASP's mean charges of an element differed by 0.01 e in the median, and by about 0.3 e at most, in perchlorates, where our DFT code's match a calculation with all the electrons."}, "notes": ["A Bader charge is not an oxidation state: in a salt it's usually smaller, and in an alloy it also counts how the atoms share the space.", "Our own script averages the atoms' charges, and gives any maximum of the density on a bond between two like atoms of a non-metal or metalloid to those atoms.", "Electrons between the atoms, as in an electride, count as an atom's unless the density has a maximum there.", "The values leave out spin–orbit coupling."], "values": {"mean_charges_e": {"La": 1.78, "Pt": -0.25, "Au": -0.32}, "mean_basin_volumes_Å3": {"La": 19.6, "Pt": 18.5, "Au": 19.4}}, "structure": {"cell": {"a": 6.995, "c": 5.48}, "sites": [["La", "2a", 0, 0, 0], ["Pt", "4d", 0, 0.5, 0.25], ["Au", "8h", 0.3024, 0.3024, 0]], "relaxed_in": "r²SCAN", "starting_structure": "a calculated one from the Alexandria database"}, "ground_state": {"method": "r²SCAN", "program": "our DFT code", "energy_above_hull_meV_per_atom": 96, "magnetic_order": "none"}, "run_times": {"this_property": ["Our DFT code, r²SCAN single point with Bader charges (7 atoms, 9×9×9 k-mesh): 26 s on 4 vCPUs (Intel Xeon)."]}}